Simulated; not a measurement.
{"fragment": "Al(CH3)2ClF", "formula": "AlC2H6ClF", "face": "γ-TiAl(110)", "about": "Part of a network of reactions for the thermal atomic layer deposition of TiAl on itself. The slab was cut from the crystal at rev-vdW-DF2's lattice (a = 2.808, c = 4.064 Å), and is 8.4 Å thick, with its lowest 57% of atoms held and Al outermost. Its indices are those of the usual four-atom cell, whose a is √2 times that one. In rev-vdW-DF2 it had the lowest surface energy, by only 1 to 3%, of 8 endings of 5 low-index faces that aren't polar, each in its smallest cell, at chemical potentials midway between those of the film's equilibria with its two neighbouring solids. In rev-vdW-DF2's tests of this slab with Cl, CO and an adatom, a finer k-mesh than the energies' moved an energy of adsorption by up to 0.02 eV (1.3%), a wider cell (where the site was the same) by 0.02 eV (1.4%), and more held layers by 0.09 eV (6.0%), where the percentages are of those energies' mean size. The film is taken to be this form of the crystal, though it may grow in another, or be amorphous. The clean slab has no moment in rev-vdW-DF2, but r²SCAN+rVV10 has a magnetic state that is 5 meV an atom lower, which isn't used.", "method": "Plane-wave PAW DFT. rev-vdW-DF2 made the structures and vibrations, from starts that learned potentials proposed, and r²SCAN+rVV10, optB88-vdW and RPBE are single points on those structures. optB88-vdW is close kin to rev-vdW-DF2, so their agreement shows little, and RPBE has no dispersion, so it binds large fragments too weakly. A star marks what is adsorbed. Each fragment is alone in its cell on a clean face, where a film that grows is crowded and rough. Energies are electronic, with no zero-point energy unless they say so. The slab is Al48Ti36, with its lowest 48 atoms held, in a cell of 1.37 nm² by 27.5 Å, with a dipole correction. Its k-mesh is 2×2 shifted for structures and 3×3 for energies, which are extrapolated from a Gaussian smearing of 0.2 eV. Each energy had a search for lower electronic states. rev-vdW-DF2's also tested for a magnet, and the other methods have spin only where it found one. Free molecules and solids were relaxed in rev-vdW-DF2 too, in cells and meshes of their own, and each method has one cutoff for them and the slab. Atoms count as bonded within 1.22 times the sum of their covalent radii plus 0.1 Å, and hollows of different stacking aren't told apart. Wavenumbers are with the slab held still, so by the reduced mass the stretch of a bond to one of its atoms is too low, by up to about half where that atom is much the lighter.", "search": "The learned potential PET-MAD relaxed 112 starts, which were made by docking it at random sites. It then tried 96 changes to the lowest. Another learned potential relaxed 144 more starts. DFT relaxed 5 of the proposed structures.", "known_errors": ["Against 9 binding energies of H, O and small molecules on Ru, Rh and Ir, derived from measurements, the mean absolute error was 0.33 eV (29% of the mean size) in rev-vdW-DF2, 0.49 (43%) in r²SCAN+rVV10, 0.33 (29%) in optB88-vdW and 0.29 (25%) in RPBE. In rev-vdW-DF2, all of them were too strong. RPBE's error is mostly that of NH₃ and two alkanes, which it binds too weakly or not at all. In rev-vdW-DF2, 7 differences between them of over 0.2 eV (0.61 on average) were 25% off, and 100% had the right sign. So rev-vdW-DF2 missed our pass mark (0.2 eV and 25%, with differences under 50% off and 85% right in sign). Trends between faces are barely tested. No measured case had a halogen, a precursor or a large ligand, or was on Mo or a compound.", "In all 26 whole reactions that were checked against tabulated enthalpies (of metal halides, carbonyls and RuO₄), all four methods put the way from the gaseous precursor to the film too far uphill, by a mean 1.6 to 1.9 eV a molecule (47% to 57% of the mean size). Their spread doesn't show this error, and how it's shared among the steps is unknown.", "A random 75 early fragments were searched again, about three times as hard and from another seed. In rev-vdW-DF2 that found a state over 0.1 eV lower (3% of a mean formation energy) in 6 of them, by at most 0.8 eV. The larger ones among them had had about 50 to 65 starts on PET-MAD, where later ones have 112."], "first_starts_that_became_something_else_on_PET-MAD": {"Al(CH3)2F* + Cl*": 17, "Al(CH3)2Cl* + F*": 10, "Al(CH3)ClF* + CH3*": 10}, "formation_energy_eV": {"reaction": "Al(solid) + 2 CH4(g) + HCl(g) + HF(g) → Al(CH3)2ClF* + 2 H2(g)", "rev-vdW-DF2": -3.01, "r²SCAN+rVV10": -3.13, "optB88-vdW": -3.45, "RPBE": -2.09, "range": "1.36 eV, 47% of their mean size (0.44 eV without RPBE)", "signs": "agree"}, "in_rev-vdW-DF2": {"bonded": "Cl to 1 Al; F to 1 Al", "bonds_to_the_slab_Å": {"Cl10–Al(s)": [2.42], "F11–Al(s)": [1.85]}, "own_bonds_Å": {"Al1–C2": 1.95, "Al1–C6": 1.96, "Al1–Cl10": 2.32, "Al1–F11": 1.82}, "bader_charge_e": -0.99, "bader_charges_e": {"Al1": 2.35, "C2": -0.72, "C6": -0.72, "Cl10": -0.88, "F11": -0.96}, "work_function_eV": {"clean": 4.29, "with_it": 4.55}, "largest_move_of_a_slab_atom_Å": 0.17, "poses_and_their_eV_above_it_on_the_structures_mesh": [["Cl to 1 Al; F to 1 Al", 0.0], ["Cl to 1 Al; F to 1 Al", 0.03]], "structure_Å": "Al1 0.00 0.00 3.48; C2 -1.32 -0.38 4.86; H3 -2.35 -0.30 4.47; H4 -1.24 0.32 5.71; H5 -1.20 -1.39 5.27; C6 1.95 -0.09 3.64; H7 2.29 -1.13 3.79; H8 2.44 0.29 2.73; H9 2.32 0.50 4.49; Cl10 -0.54 2.07 2.57; F11 -0.46 -0.98 2.01; Al(s) -0.47 1.93 0.16; Al(s) -0.48 -0.95 0.16"}, "run_times": ["a search for a fragment's poses with the learned potential PET-MAD (95 atoms): 682 s on 16 vCPUs (AMD EPYC).", "relaxations with a learned potential, and not DFT (95 atoms): 31 s on one shared H100.", "rev-vdW-DF2 relaxation of a slab, 6 runs (84 to 95 atoms): 24 to 696 s each on 16 vCPUs (AMD EPYC, Intel Xeon).", "rev-vdW-DF2 single point on a slab, with a search for lower electronic states, 3 runs (84 to 95 atoms): 22 to 357 s each on 16 vCPUs (AMD EPYC).", "r²SCAN+rVV10 single point on a slab, with a search for lower electronic states, 2 runs (84 to 95 atoms): 122 to 165 s each on 16 vCPUs (AMD EPYC).", "optB88-vdW single point on a slab, with a search for lower electronic states, 2 runs (84 to 95 atoms): 37 to 69 s each on 16 vCPUs (AMD EPYC).", "RPBE single point on a slab, with a search for lower electronic states, 2 runs (84 to 95 atoms): 27 to 51 s each on 16 vCPUs (AMD EPYC).", "rev-vdW-DF2 force constants of an adsorbate by finite differences in the DFT code, 2 runs (95 atoms): 429 to 699 s each on 16 vCPUs (AMD EPYC)."]}